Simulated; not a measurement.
{"material": "amorphous InGaZnO₄", "defect": "F in place of O", "method": "These results are calculated by density functional theory, in the hybrid HSE06 unless a key names another functional. The film is modelled by 6 periodic cells, with no surface, which were chosen from 8 for a low energy and a wide gap. First the learned potential PET-MAD-S 1.6 quenched them from the melt at about 60 K/ps, with springs to keep hot anions from pairing. r²SCAN then aged each by keeping whichever of over 100 local disturbances lowered it, and r²SCAN+rVV10 relaxed it to zero stress. Plain r²SCAN then relaxed its atoms once more. Each site is a random O atom of a cell. The film only relaxes about the defect, and isn't melted or annealed with it, so an impurity that was there during growth may be bonded otherwise. Our plane-wave PAW DFT code relaxed each charge at fixed volume and spin, first in r²SCAN (500 eV) from distorted starts and from the neighbouring charges' structures, and then in HSE06 (450 eV) from the best of those, at the k-point (¼, ¼, ¼), with Γ too for the band edges. Spin–orbit coupling and zero-point motion are left out. Charged cells have Kumagai and Oba's correction, and vertical levels that of Gake et al., both in our own code, with the film's dielectric constants from perturbation theory in r²SCAN, at Γ in one to three of its cells.", "known_error": "In our tests, mostly on vacancies, H and main-group guests in oxides and nitrides, a site's thermodynamic level in HSE06 moved by 0.05 eV in VASP at the same structures (root mean square), by 0.2 in a cell four times as large, and by 0.2 with 60% more starts, which moved a mean of six sites by 0.1. Most hardly moved, and a few by 1 eV or more. Those starts moved HSE06's vertical levels by 0.4 eV, and formation energies in both HSE06 and r²SCAN by 0.2, apart from two sites in Si₃N₄. Where we compared them, HSE06's gaps of such cells lay from about 1.5 eV under measured ones (SiO₂ and AlN) to about 1 over (Nb₂O₅), so whether a level near an edge is in a real film's gap isn't settled.", "check_against_measurements": "In HSE06, eleven vertical levels in amorphous oxides were 0.9 eV from measured absorption, photoemission and detrapping energies (root mean square), which misses our bar of 0.6, though an absorption also has the attraction that these leave out. The error in a change was 1.2 eV, against 2.1 for predicting none. HSE06's thermodynamic levels in two silicate glasses failed against redox potentials in melts: under 80% of pairs were in order, and changes were worse than predicting none. A melt compensates each charge and these cells don't, and the errors follow the defect's charge, by about 1 eV for each unit.", "definitions": "A level is the Fermi level at which two relaxed charges are equal in energy, whatever barrier lies between them. A vertical level keeps the atoms of its first charge, and has no attraction between electron and hole. Each method's edges are its own highest filled and lowest empty levels of the same cell with nothing added. They can be tail states, and they and the film's own traps can lie on the miscoordinated atoms that a fast quench leaves. U is the level at which a charge gains an electron less that at which it loses one. It is given only at sites where every carrier is on or beside the defect, so its mean needn't be the difference of the mean levels. A carrier counts as spread if under about half of it lies in a sphere of 15 atoms' volume. So small a cell can't hold a shallow, hydrogen-like state. A state with no unpaired electron is spin-restricted. Each method has its own state of each charge, which is the lowest that it found, except that one with a spread carrier has to be 0.7 eV lower to count, and one with a carrier trapped elsewhere 0.5 eV. Charges that weren't tried can be lower, as the film itself can trap further carriers. A bond is any contact within 0.45 Å of the covalent radii's sum that no third atom bridges at over 80°. Formation energies have the Fermi level at the method's own valence edge, and exchange atoms with F₂ molecules and O₂ molecules. They leave out what the glass itself gained, where undoing the defect shows a gain.", "charges_tried": ["+1", "0", "−1"], "sites": 6, "levels": [{"charges": "+1/0", "above_valence_edge_in_hse06_ev": {"mean": 3.24, "sites": 1}, "below_conduction_edge_in_hse06_ev": {"mean": -0.46, "sites": 1}, "above_valence_edge_by_site_in_hse06_ev": [null, null, null, 3.24, null, null], "notes_on_hse06": ["At 5 of the 6 sites there is no value, as a carrier is spread over the cell at charge 0.", "At 1 of the 6 sites it lies above the conduction edge, so charge 0 is at best metastable.", "At 1 of the 6 sites a carrier lies mainly on the film's atoms beyond the defect's first neighbours at charge 0, in a trap that the film has anyway or that the defect made."]}, {"charges": "0/−1", "above_valence_edge_in_hse06_ev": {"mean": 3.3, "sites": 1}, "below_conduction_edge_in_hse06_ev": {"mean": -0.51, "sites": 1}, "above_valence_edge_by_site_in_hse06_ev": [null, null, null, 3.3, null, null], "notes_on_hse06": ["At 4 of the 6 sites there is no value, as a carrier is spread over the cell at charge 0 and −1.", "At 1 of the 6 sites there is no value, as a carrier is spread over the cell at charge 0.", "At 1 of the 6 sites it lies above the conduction edge, so charge −1 is at best metastable.", "At 1 of the 6 sites a carrier lies mainly on the film's atoms beyond the defect's first neighbours at charge 0 and −1, in a trap that the film has anyway or that the defect made."]}, {"charges": "+1/−1", "above_valence_edge_in_hse06_ev": {"mean": 3.25, "standard_deviation": 0.03, "sites": 2}, "below_conduction_edge_in_hse06_ev": {"mean": -0.55, "standard_deviation": 0.09, "sites": 2}, "above_valence_edge_by_site_in_hse06_ev": [null, 3.22, null, 3.27, null, null], "above_valence_edge_where_all_carriers_are_on_or_beside_the_defect_in_hse06_ev": {"mean": 3.22, "sites": 1}, "above_valence_edge_in_r2scan_ev": {"mean": 2.32, "standard_deviation": 0.02, "sites": 2}, "notes_on_hse06": ["At 4 of the 6 sites there is no value, as a carrier is spread over the cell at charge −1.", "At 2 of the 6 sites it lies above the conduction edge, so charge −1 is at best metastable.", "At 1 of the 6 sites a carrier lies mainly on the film's atoms beyond the defect's first neighbours at charge −1, in a trap that the film has anyway or that the defect made."]}], "states_in_hse06": [{"charge": "+1", "sites_where_it_is_the_lowest_of_the_charges_tried_somewhere_in_the_gap": 6, "sites_by_unpaired_electrons": {"0": 6}, "bonds_of_the_added_F": {"In": {"mean_number": 1.7, "mean_length_angstrom": 2.31}, "Ga": {"mean_number": 0.7, "mean_length_angstrom": 1.96}, "Zn": {"mean_number": 0.5, "mean_length_angstrom": 2.1}}, "formation_energy_in_hse06_ev": {"mean": -3.4, "standard_deviation": 0.09, "sites": 6}, "formation_energy_in_r2scan_ev": {"mean": -2.5, "standard_deviation": 0.12, "sites": 6}}, {"charge": "0", "sites_by_where_its_carriers_lie": {"some spread over the cell": 5, "some trapped elsewhere in the film": 1}, "sites_where_it_is_the_lowest_of_the_charges_tried_somewhere_in_the_gap": 0, "sites_by_unpaired_electrons": {"1": 1}, "sites_by_element_with_most_spin": {"In": 1}, "spin_on_the_added_F_where_the_state_has_unpaired_electrons": {"mean": 0.0, "sites": 1}, "bonds_of_the_added_F": {"Ga": {"mean_number": 1.0, "mean_length_angstrom": 1.96}, "In": {"mean_number": 1.0, "mean_length_angstrom": 2.27}}, "formation_energy_in_hse06_ev": {"mean": -0.07, "sites": 1}}, {"charge": "−1", "sites_by_where_its_carriers_lie": {"some spread over the cell": 4, "on or beside the defect": 1, "some trapped elsewhere in the film": 1}, "sites_where_it_is_the_lowest_of_the_charges_tried_somewhere_in_the_gap": 0, "sites_by_unpaired_electrons": {"0": 2}, "the_guests_spin_and_bonds_are_of": "the 1 of these sites with no carrier elsewhere", "bonds_of_the_added_F": {"Zn": {"mean_number": 1.0, "mean_length_angstrom": 2.12}, "In": {"mean_number": 1.0, "mean_length_angstrom": 2.2}}, "formation_energy_in_hse06_ev": {"mean": 3.1, "standard_deviation": 0.19, "sites": 2}, "formation_energy_in_r2scan_ev": {"mean": 2.08, "standard_deviation": 0.18, "sites": 2}}], "film": {"cells": 6, "atoms_in_a_cell": {"Ga": 15, "In": 15, "O": 60, "Zn": 15}, "atoms_of_all_its_cells_by_number_of_bonds_in_r2scan": {"Ga": {"4": 48, "5": 37, "6": 5}, "In": {"5": 43, "6": 47}, "O": {"2": 1, "3": 147, "4": 210, "5": 2}, "Zn": {"3": 1, "4": 60, "5": 28, "6": 1}}, "density_in_r2scan_rvv10_g_per_cm3": 6.09, "static_dielectric_constant_in_r2scan": 12.78, "electronic_dielectric_constant_in_r2scan": 4.14, "gap_in_hse06_ev": 2.69, "gap_in_r2scan_ev": 1.5, "cells_found_to_trap_one_hole_stably_with_nothing_added_in_hse06": "6 of 6", "level_of_that_hole_above_valence_edge_in_hse06_ev": {"mean": 0.62, "standard_deviation": 0.11, "sites": 6}, "cells_found_to_trap_one_electron_stably_with_nothing_added_in_hse06": "0 of 6"}, "run_times": ["a batch of r²SCAN relaxations in our DFT code, 61 runs (105 atoms): 16 to 808 s each on 16 vCPUs (AMD EPYC).", "a batch of r²SCAN single points in our DFT code, 6 runs (105 atoms): 10 to 14 s each on 16 vCPUs (AMD EPYC).", "a batch of HSE06 relaxations in our DFT code, 35 runs (2 to 105 atoms): 12 to 1,345 s each on 16 vCPUs (AMD EPYC, Intel Xeon).", "a batch of HSE06 single points in our DFT code, 6 runs (105 atoms): 35 to 43 s each on 16 vCPUs (AMD EPYC)."]}